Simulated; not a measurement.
{"formula": "SnSiSe3", "space_group": "P2_1/c", "property": "self-trapping of a carrier as a small polaron", "of": {"carrier": "hole"}, "method": {"name": "r²SCAN+rVV10 supercell at one k-point, searched from several distortions in PBEsol, with the carrier's self-interaction avoided by taking its energy from an orbital of the distorted, neutral cell and its forces from a run with a twentieth of it, and corrected for the cell's size", "program": "VASP 6.6.1, with our DFT code for the permittivities, and pydefect 0.10.1 for the correction", "known_error": "In 34 cases in oxides and halides, of which only three were free holes, it agreed with measurement on whether a carrier traps itself."}, "notes": ["A starting distortion around a single atom was calculated for Se and Sn, and for no other element.", "Only a few of the crystal's bonds and sites were distorted, so a trap elsewhere isn't ruled out.", "The values leave out spin–orbit coupling.", "The remaining notes are on the crystal's structure and ground state.", "The gap in r²SCAN+rVV10 is typically 20 to 30% too narrow, by our tests."], "caution": "Some of these results are doubtful; see the notes after them.", "structure": {"cell": {"a": 7.502, "b": 10.893, "c": 7.007, "beta": 105.83}, "sites": [["Sn", "4e", 0.1307, 0.0617, 0.2821], ["Si", "4e", 0.3125, 0.7151, 0.4887], ["Se", "4e", 0.0481, 0.6756, 0.9072], ["Se", "4e", 0.23, 0.5156, 0.4224], ["Se", "4e", 0.5102, 0.7237, 0.8065]], "relaxed_in": "r²SCAN+rVV10", "starting_structure": "a calculated one from the Alexandria database"}, "values": {"trapping_energy_eV": 0.0}, "ground_state": {"method": "r²SCAN+rVV10", "program": "our DFT code", "energy_above_hull_meV_per_atom": 10, "magnetic_order": "none"}, "notes_on_the_results": {"notes": ["The supercell has 60 atoms, and its images lie 10.9 Å apart. In that cell, at one mean-value k-point, away from Γ, VASP relaxed six starting distortions with PBEsol, and then with r²SCAN+rVV10 the lowest that stayed localised and the likeliest that didn't. In r²SCAN+rVV10, at that k-point, the undistorted cell's highest filled orbital is 74% on Se and 26% on Sn, counting only what lies within spheres about the atoms.", "No self-trapped hole was found. Held on and around one Sn (one with 4 Se neighbours), it costs 0.02 eV more than a free hole at the valence-band top, and is on the verge of spreading out. So the trapping energy is given as 0, though that cost is within this method's error. A large polaron, wider than the cell, isn't ruled out."]}, "run_times": {"this_property": ["Our DFT code, r²SCAN single point (20 atoms, 20 k-points): 14 s on 4 vCPUs (AMD EPYC).", "Our DFT code, r²SCAN single point (20 atoms, 90 k-points): 15 s on 16 vCPUs (AMD EPYC).", "Our DFT code, r²SCAN single point with band energies, 5 runs (20 atoms, 20 k-points): from 10 s (bands at 15 k-points) to 21 s (bands at 62 k-points) on 16 vCPUs (AMD EPYC), summing to 74 s.", "Our DFT code, r²SCAN single point with band energies (20 atoms, 20 k-points, bands at 4 k-points): 18 s on 4 vCPUs (AMD EPYC).", "Our DFT code, r²SCAN DFPT Γ-point phonons, permittivity and Born charges with their ground state (20 atoms, 36 k-points, further k-points of its own for the field's response): 4.3 min on 16 vCPUs (Intel Xeon).", "pydefect, finite-size charge corrections, 3 runs: 3 to 5 s each on 4 vCPUs (AMD EPYC), summing to 12 s."]}}